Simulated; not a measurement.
{"formula": "Sb2S3", "space_group": "Pnma", "property": "Seebeck coefficient against doping and temperature", "of": {"carriers": "electrons"}, "method": {"name": "Boltzmann equation at a constant relaxation time, on r²SCAN's bands with spin–orbit coupling and without rVV10", "program": "Our DFT code and BoltzTraP2 26.3.1", "known_error": "In our only tests with gaps over 1 eV in r²SCAN, on three oxides and TiCoSb, whose gaps reach 2.2 eV, it fell short of all 14 measured coefficients, typically by a third. Our checks add no k-points between the lines that a note describes, so a value can occasionally be off by several times what they show, above all where many bands cross near an edge, as in a supercell."}, "notes": ["Each mass is that of one parabolic band with as many electrons and the same conductivity or Seebeck coefficient.", "While one sign of carrier conducts, the coefficient depends on how the relaxation time changes with energy, and not on its length. The second set of values has scattering in proportion to the density of states, which in doped crystals missed measurements by more, nearly always falling short, and sometimes had the wrong sign.", "The highest power factor is sought among the dopings of 10¹⁷ to 10²¹ per cm³ that give the coefficient the carriers' own sign, and leave the Fermi level within 0.5 eV of the gap.", "Doping only moves the Fermi level in the static crystal's bands, which is crude at 10²¹ per cm³. Phonon drag and polarons are left out, and whether the crystal can be so doped or so heated isn't calculated.", "The remaining notes are on the crystal's structure and ground state.", "The gap in r²SCAN+rVV10 is typically 20 to 30% too narrow, by our tests."], "caution": "Some of these results are doubtful; see the notes after them.", "structure": {"cell": {"a": 11.479, "b": 3.842, "c": 11.215}, "sites": [["Sb", "4c", 0.0289, 0.25, 0.1732], ["Sb", "4c", 0.3526, 0.25, 0.965], ["S", "4c", 0.0496, 0.25, 0.6223], ["S", "4c", 0.2045, 0.25, 0.3091], ["S", "4c", 0.376, 0.25, 0.5608]], "relaxed_in": "r²SCAN+rVV10", "starting_structure": "a calculated one from the Materials Project"}, "values": {"net_doping_per_cm3": [1e+18, 1e+19, 1e+20, 1e+21], "seebeck_coefficient_microvolt_per_K": {"300 K": [-534, -338, -152, -24], "600 K": [-608, -410, -214, -51], "900 K": [-647, -450, -253, -78]}, "seebeck_coefficient_with_scattering_by_density_of_states_microvolt_per_K": {"300 K": [-486, -291, -124, 12], "600 K": [-577, -380, -189, -8], "900 K": [-616, -418, -222, -29]}, "seebeck_coefficient_by_axis_microvolt_per_K": {"a": {"300 K": [-522, -325, -142, null], "600 K": [-591, -393, -197, null], "900 K": [-644, -448, -254, null]}, "b": {"300 K": [-537, -341, -155, -22], "600 K": [-610, -412, -216, -44], "900 K": [-647, -449, -252, -67]}, "c": {"300 K": [-523, -326, -140, -45], "600 K": [-597, -399, -205, -91], "900 K": [-652, -456, -263, -126]}}, "conductivity_over_relaxation_time_1e18_per_ohm_m_s": {"300 K": [0.055, 0.55, 5.2, 35], "600 K": [0.048, 0.48, 4.6, 33], "900 K": [0.042, 0.42, 4.1, 30]}, "conductivity_over_relaxation_time_by_axis_1e18_per_ohm_m_s": {"a": {"300 K": [0.0078, 0.076, 0.69, null], "600 K": [0.006, 0.06, 0.56, null], "900 K": [0.005, 0.05, 0.47, null]}, "b": {"300 K": [0.13, 1.3, 13, 90], "600 K": [0.12, 1.2, 12, 83], "900 K": [0.11, 1.1, 10, 74]}, "c": {"300 K": [0.023, 0.23, 2.1, 11], "600 K": [0.018, 0.18, 1.7, 12], "900 K": [0.016, 0.16, 1.5, 13]}}, "undoped_seebeck_coefficient_microvolt_per_K": {"600 K": -595, "900 K": -430}, "undoped_seebeck_coefficient_with_scattering_by_density_of_states_microvolt_per_K": {"600 K": -742, "900 K": -637}, "undoped_seebeck_coefficient_by_axis_microvolt_per_K": {"a": {"600 K": 273, "900 K": 196}, "b": {"600 K": -841, "900 K": -586}, "c": {"600 K": 49, "900 K": -2}}, "undoped_conductivity_over_relaxation_time_1e18_per_ohm_m_s": {"600 K": 9.2e-06, "900 K": 0.0017}, "undoped_conductivity_over_relaxation_time_by_axis_1e18_per_ohm_m_s": {"a": {"600 K": 2e-06, "900 K": 0.00035}, "b": {"600 K": 2.1e-05, "900 K": 0.0039}, "c": {"600 K": 5.1e-06, "900 K": 0.00092}}, "undoped_carriers_of_each_sign_per_cm3": {"600 K": 140000000000000.0, "900 K": 3e+16}, "fermi_level_above_the_conduction_band_bottom_eV": {"300 K": [-0.1, -0.04, 0.04, 0.27], "600 K": [-0.25, -0.13, 0.0, 0.25], "900 K": [-0.42, -0.24, -0.05, 0.23]}, "conductivity_mass_in_electron_masses": {"300 K": [0.51, 0.51, 0.54, 0.81], "600 K": [0.58, 0.59, 0.61, 0.86], "900 K": [0.67, 0.67, 0.69, 0.94]}, "seebeck_mass_in_electron_masses": {"300 K": [1.4, 1.4, 1.3, 0.8], "600 K": [1.2, 1.2, 1.2, 0.86], "900 K": [1.1, 1.1, 1.1, 0.91]}, "highest_power_factor_over_relaxation_time_1e10_W_per_m_K2_s": {"300 K": 12, "600 K": 22, "900 K": 31}, "doping_at_that_power_factor_per_cm3": {"300 K": 9e+19, "600 K": 2e+20, "900 K": 3e+20}, "seebeck_coefficient_at_that_power_factor_microvolt_per_K": {"300 K": -161, "600 K": -173, "900 K": -177}, "gap_of_these_bands_eV": 1.43}, "ground_state": {"method": "r²SCAN+rVV10", "program": "our DFT code", "energy_above_hull_meV_per_atom": 0, "magnetic_order": "none"}, "notes_on_the_results": {"notes": ["The bands have a gap of 1.43 eV, against a gap of 1.50 eV without spin–orbit coupling.", "Within 0.3 eV of their bottom, the conduction bands have minima at a point near k = (0, 0, 0.36) (2 valleys) and at a point near k = (0, 0.26, 0) (2 valleys, 0.28 eV higher). Here k is in the reciprocal axes of the conventional cell. Valleys with a barrier of under 15 meV between them count as one. Where two bands cross, the interpolation can make the crossing look like a valley.", "The sums count the calculated bands' states within 1.2 eV of the band edges, with BoltzTraP2's limit on the Fermi function's argument (fd._FD_XMAX) set to 60. For the second set, our script finds the mean squared velocity at each energy in bins of 0.005 meV, on up to eight randomly shifted k-meshes.", "BoltzTraP2 interpolated the bands from 251 k-points that symmetry leaves distinct, and misses further points near the edges by about 2 meV. The crystal's lattice planes lie up to 11.5 Å apart, so each k-point near a band edge was put on a line of 12 across the zone, at right angles to those planes. As a check, the sums were repeated with lines of half as many, and with a Fourier series that is smoother from one line to the next, each time with other random shifts. That changes the given tables of Seebeck coefficients and conductivities by 4% or less, with a coefficient's size taken as at least 86 μV/K and at most 500. Any that it changes by over 5%, or doesn't give, is null, as is an axis's coefficient wherever its conductivity is. So is any mass or power factor that rests on one, or itself changes by over 10%, or whose best doping isn't settled.", "The undoped values hang on the gap, and the coefficient above all on the assumption that electrons and holes have the same relaxation time. At 600 and 900 K they hold only for a perfect crystal, since a real one's defects can outnumber so few carriers. At 300 K so few carriers cross the gap that they aren't given.", "The values without an axis are for grains of all orientations side by side. It can conduct under 5% as well along a as it does at best, so the coefficient there is of little use, and a few carriers of the other sign can set it.", "The remaining notes are on the crystal's structure and ground state.", "The crystal's relaxation began in space group Pmn2_1 with 20 atoms in the primitive cell, and ended within 0.03 Å of the higher symmetry of space group Pnma.", "Only estimates put some other structures of this formula higher, so one may still be lower. They rest partly on a stored DFT result in ABINIT's r²SCAN, shifted by a fit to the scale of our DFT code's r²SCAN+rVV10, and partly on a structure that a learned potential relaxed, and DFT didn't."]}, "run_times": {"this_property": ["Our DFT code, r²SCAN single point, 2 runs (20 atoms): 13 s (20 k-points) and 20 s (90 k-points) on 4 vCPUs (AMD EPYC).", "Our DFT code, r²SCAN single point with band energies (20 atoms, 20 k-points, bands at 59 k-points): 11 s on 16 vCPUs (AMD EPYC).", "Our DFT code, r²SCAN single point with band energies, 4 runs (20 atoms, 20 k-points): from 13 s (bands at 4 k-points) to 18 s (bands at 16 k-points) on 4 vCPUs (AMD EPYC), summing to 62 s.", "Our DFT code, r²SCAN+SOC single point with band energies, 4 runs (20 atoms, 20 k-points): from 45 s (bands at 24 k-points) to 2.2 min (bands at 121 k-points) on 16 vCPUs, summing to 5.5 min.", "BoltzTraP2, band interpolation and Boltzmann transport, 3 runs (20 atoms, 18 bands): from 8 s (188 irreducible k-points) to 11 s (251 irreducible k-points) on 4 vCPUs (AMD EPYC), summing to 28 s.", "BoltzTraP2, band interpolation and search for valleys (20 atoms, 18 bands, 136 irreducible k-points): 2 s on 4 vCPUs (AMD EPYC).", "Together these used 1.7 vCPU-hours."]}}